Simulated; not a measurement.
{"formula": "Ti4Ni2O", "space_group": "Fd-3m", "property": "a calculation that gave no result", "of": "the elastic constants, and the bulk, shear and Young's moduli, in a hybrid", "method": {"name": "small strains in a hybrid, starting from the crystal as relaxed in B3LYP", "program": "dft", "in_general": "The crystal is strained slightly along each independent direction, in the hybrid that relaxed it and its own magnetic order. Each cell's atoms are relaxed on a coarse k-mesh, and r²SCAN's change of stress on a fine one corrects for that, except in a magnetic or correlated insulator, or where a strain nearly closes r²SCAN's gap. The moduli are Hill's means at 0 K. The DFT code relaxes the crystal and each strained cell's atoms, and gives the stresses. Our own scripts combine them and fit the constants."}, "notes": ["Its times may leave out other runs that it had begun."], "structure": {"origin_choice": 2, "cell": {"a": 11.376}, "sites": [["Ti", "16c", 0, 0, 0], ["Ti", "48f", 0.4426, 0.125, 0.125], ["Ni", "32e", 0.2074, 0.2074, 0.2074], ["O", "16d", 0.5, 0.5, 0.5]], "relaxed_in": "B3LYP", "starting_structure": "a measured one from the Crystallography Open Database"}, "notes_on_the_results": {"notes": ["The electrons did not reach self-consistency."]}, "run_times": {"this_calculation": ["r²SCAN relaxation in a fixed cell for the elastic constants, with its SCF unconverged, 3 runs (28 atoms, 7×7×7 k-mesh, spin-polarised): 1.9 to 32 min each on 16 vCPUs, summing to 51 min.", "r²SCAN relaxation in a fixed cell for the elastic constants, 3 runs (28 atoms, 7×7×7 k-mesh, spin-polarised): from 1.7 min (4 steps) to 13 min (5 steps) on 16 vCPUs, summing to 20 min.", "B3LYP relaxation in a fixed cell for the elastic constants (28 atoms, 2×2×2 k-mesh, spin-polarised, 5 steps): 10 min on 16 vCPUs (Intel Xeon).", "B3LYP relaxation in a fixed cell for the elastic constants, with its SCF unconverged, 2 runs (28 atoms, 2×2×2 k-mesh, spin-polarised): 2.3 to 6.6 min each on 16 vCPUs.", "Together these used 24 vCPU-hours."]}}